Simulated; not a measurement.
{"formula": "Zr2MoRu", "space_group": "P4/mmm", "property": "electric field gradients and quadrupole couplings", "method": {"name": "r²SCAN", "program": "dft", "known_error": "In our tests on 74 crystals, 83 quadrupole couplings of various elements lay typically 10% from the measured ones, and within 25% four times in five, though small ones can be far off."}, "notes": ["The gradients are for atoms at rest. Vzz is the tensor's principal value of largest size. A coupling is the size of eQVzz/h, for the isotope's tabulated quadrupole moment Q (Stone, IAEA, INDC(NDS)-0833, 2021)."], "caution": "Some of these results are doubtful; see the notes after them.", "structure": {"cell": {"a": 3.281, "c": 6.663}, "sites": [["Zr", "2g", 0, 0, 0.2548], ["Mo", "1c", 0.5, 0.5, 0], ["Ru", "1d", 0.5, 0.5, 0.5]], "relaxed_in": "r²SCAN", "starting_structure": "a calculated one from the Alexandria database"}, "values": {"sites": {"Zr": {"Vzz_1e21_V_per_m2": null}, "Mo": {"Vzz_1e21_V_per_m2": 4.42, "asymmetry": 0.0, "Vzz_axis": "along c", "isotope": "95Mo", "quadrupole_coupling_size_MHz": 2.35, "highest_NQR_line_MHz": 0.706}, "Ru": {"Vzz_1e21_V_per_m2": -3.37, "asymmetry": 0.0, "isotope": "101Ru", "quadrupole_coupling_size_MHz": 37.5, "highest_NQR_line_MHz": 11.3}}}, "ground_state": {"method": "r²SCAN", "program": "dft", "energy_above_hull_meV_per_atom": 98, "magnetic_order": "none"}, "notes_on_the_results": {"notes": ["In 10²¹ V/m², Vzz comes out as −0.14 (asymmetry 0.00) at Zr. That isn't given as a value, since it changes much with the k-points.", "By Löwdin's projections, Mo's d orbitals hold 5.47 electrons, and dxy + dx²−y² − (dxz + dyz)/2 − dz² is +0.01, with z along the axis of Vzz. These counts move charge from anions to cations, so they compare only between sites with like neighbours, and to about 0.03 electron. A positive imbalance makes Vzz more positive, but uneven p orbitals, which aren't counted, often outweigh it.", "At Ru, a coarser mesh of k-points may change the gradient by up to a quarter, or by 0.04 × 10²¹ V/m² where it is small."]}, "run_times": {"this_property": ["r²SCAN single point with electric field gradients (4 atoms, 13,824 k-points): 16 s on 16 vCPUs (AMD EPYC).", "r²SCAN single point with electric field gradients (4 atoms, 5,408 k-points): 15 s on 4 vCPUs (AMD EPYC).", "r²SCAN single point (4 atoms, 2,744 k-points): 16 s on 4 vCPUs (AMD EPYC).", "Together these used 6.3 vCPU-minutes."]}}